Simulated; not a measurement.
{"formula": "K4AgCl6", "space_group": "P4/mnc", "property": "electric field gradients and quadrupole couplings", "method": {"name": "r²SCAN+rVV10", "program": "dft", "known_error": "In our tests on 74 crystals, none a known magnet or with a U, 83 quadrupole couplings lay typically 10% from the measured ones, but small ones can be far off, and in four salts with nearly degenerate d orbitals Fe's Mössbauer splittings were mostly 1.6 to 3 times too large."}, "notes": ["The gradients are for atoms at rest. Vzz is the tensor's principal value of largest size. A coupling is the size of eQVzz/h, for the isotope's tabulated quadrupole moment Q (Stone, IAEA, INDC(NDS)-0833, 2021). A site's number counts its element's sites in the structure's order.", "The gradients are those of the magnetic state, whose order, uneven filling of the orbitals or slight distortion can give a site a gradient or an asymmetry that the structure's symmetry forbids. Where it makes a site's atoms differ, the largest is given. An NQR line leaves out the hyperfine field of that order, which would split it.", "The remaining notes are on the crystal's structure and ground state.", "Without a U, the gap in r²SCAN+rVV10 of a compound with moments on an open d shell can be several times too narrow.", "r²SCAN+rVV10 can choose the wrong magnetic order, or give one to a crystal that really has none."], "values": {"sites": {"K": {"Vzz_1e21_V_per_m2": -1.43, "asymmetry": 0.04, "isotope": "39K", "quadrupole_coupling_size_MHz": 2.09, "highest_NQR_line_MHz": 1.04}, "Ag": {"Vzz_1e21_V_per_m2": 7.37, "asymmetry": 0.0}, "Cl1": {"Vzz_1e21_V_per_m2": 16.2, "asymmetry": 0.0, "Vzz_axis": "along c (towards a neighbouring Ag)", "isotope": "35Cl", "quadrupole_coupling_size_MHz": 32.0, "highest_NQR_line_MHz": 16.0}, "Cl2": {"Vzz_1e21_V_per_m2": 6.35, "asymmetry": 0.14, "Vzz_axis": "at right angles to c (towards a neighbouring Ag)", "isotope": "35Cl", "quadrupole_coupling_size_MHz": 12.5, "highest_NQR_line_MHz": 6.29}}}, "structure": {"cell": {"a": 8.326, "c": 8.408}, "sites": [["K", "8g", 0.1573, 0.6573, 0.25], ["Ag", "2a", 0, 0, 0], ["Cl", "4e", 0, 0, 0.2864], ["Cl", "8h", 0.1168, 0.3137, 0]], "relaxed_in": "r²SCAN+rVV10", "starting_structure": "a calculated one from the Alexandria database"}, "ground_state": {"method": "r²SCAN+rVV10", "program": "dft", "energy_above_hull_meV_per_atom": 22, "magnetic_order": "antiferromagnetic"}, "notes_on_the_results": {"notes": ["By Löwdin's projections, Cl1's p orbital along the axis of Vzz holds 1.68 electrons, and the two across it 1.95 each on average; Cl2's p orbital along the axis of Vzz holds 1.84 electrons, and the two across it 1.94 each on average. These counts move charge from anions to cations, so they compare only between sites with like neighbours, and to about 0.03 electron. In our tests such counts followed large changes of a gradient, but not always those of about 10%."]}, "run_times": {"this_property": ["r²SCAN+rVV10 single point with electric field gradients (22 atoms, 5×5×5 k-mesh, spin-polarised): 51 s on 16 vCPUs (Intel Xeon).", "r²SCAN+rVV10 single point (22 atoms, 5×5×5 k-mesh, spin-polarised): 78 s on 16 vCPUs (Intel Xeon).", "Together these used 34 vCPU-minutes."]}}